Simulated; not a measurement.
{"formula": "V4WIr5", "space_group": "P4/mmm", "property": "a calculation that gave no result", "of": {"calculation": "a calculation of field gradients", "settings": {"element": "Ir", "spin_orbit": false}}, "method": {"name": "a calculation of field gradients, for the crystal as relaxed in r²SCAN", "program": "dft"}, "caution": "The crystal's structure or ground state is in some doubt; see the notes after the results.", "structure": {"cell": {"a": 2.752, "c": 18.408}, "sites": [["V", "2g", 0, 0, 0.2048], ["V", "2g", 0, 0, 0.4016], ["W", "1a", 0, 0, 0], ["Ir", "1d", 0.5, 0.5, 0.5], ["Ir", "2h", 0.5, 0.5, 0.1057], ["Ir", "2h", 0.5, 0.5, 0.3042]], "relaxed_in": "r²SCAN", "starting_structure": "a calculated one from the Alexandria database"}, "ground_state": {"method": "r²SCAN", "program": "dft", "energy_above_hull_meV_per_atom": 44, "magnetic_order": "ferromagnetic", "kind_of_order_is_decided_in_this_method": false}, "notes_on_the_results": {"notes": ["The electrons settled in another state when they were calculated again.", "The remaining notes are on the crystal's structure and ground state.", "The magnetic order is undecided, since the lowest states are too close to rank with confidence. DFT often gives a metal weak moments that the real one lacks, so this one's may not be real."]}, "run_times": {"this_calculation": ["r²SCAN single point with electric field gradients, 3 runs (10 atoms, 2,700 k-points, spin-polarised, 800 eV cutoff): 6.7 to 9.1 min each on 16 vCPUs (AMD EPYC), summing to 24 min."]}}